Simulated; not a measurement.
{"property": "capture of carriers at a defect's level", "host": "α-quartz SiO₂", "formula": "SiO2", "space_group": "P3_221", "defect": "Ge on a site of Si next to an interstitial Li", "symbol": "Ge_Si–Li_i", "level": "(0/-1)", "method": "Every value is calculated by DFT, and not measured, in our plane-wave PAW DFT code. Each is under its method's name: the screened hybrid HSE06; DD-r²SCAN, which is r²SCAN with a share of 1/ε∞ = 0.417 of unscreened exact exchange; the middle-range hybrid HISS; or plain r²SCAN, whose gap is too narrow. The cell has 144 sites, on r²SCAN's lattice, with one mean-value k-point and smooth cutoffs centred on 510 eV (HSE06 and HISS) and 540 eV (DD-r²SCAN and r²SCAN). Each charge's start came from a search of many sites, shapes and spins in r²SCAN and HSE06, on an earlier build. HSE06 relaxed those starts. To find two states that a downhill path joins, one charge's structure is then given the other charge and relaxed. Each method relaxed both states at those spins, and followed each along the line through the minima, with closed shells kept unpolarised. Lower electronic states were searched for at both minima's structures, and not at the other points. The points take a looser SCF tolerance than the default, which moved a test's energy by under 0.2 meV. Where the carrier leaves its orbital on the defect, the difference of the two curves is extended as a straight line. Levels have Kumagai and Oba's correction (Phys. Rev. B 89, 195205), and count from that method's own band edges. The ions beyond the cell are added, as a second vibration that a point charge displaces, to the relaxation energies, Huang–Rhys factors, light, barriers and cross-sections. Cross-sections follow Alkauskas, Yan and Van de Walle (Phys. Rev. B 90, 075202), on each method's anharmonic curves. All take HSE06's electron–phonon coupling with the bands within 26 meV of the edge, uncorrected for the cell's charge, and a point charge's Sommerfeld factor at HSE06's harmonic mean mass. That analysis is by our own code. There is no spin–orbit coupling, dispersion term, vibrational entropy or narrowing of the gap by vibrations.", "lab_check": {"result": "This kind missed most of the marks that were set before it was compared with measurements. Only its levels passed. The figures are HSE06's, mostly for Si, Ge and GaN, and no gate oxide or silicon nitride was checked.", "levels": "Passed in HSE06 and DD-r²SCAN, and missed in the other two. 55 of 57 were found, and missed by 0.13 eV on average (10% of the gap), and by up to 0.67. DD-r²SCAN's missed by 0.13, HISS's by 0.18 and r²SCAN's by 0.28. Differences within a host missed by 0.14 eV, which is 90% of their mean size, though those over 0.2 eV had the right sign in 93% of pairs. The only three in oxides (Ga₂O₃ and ZnO) were all about 0.4 eV too shallow (34 to 71% of their depth). HSE06's gaps of GaN and AlN are 8% too narrow, and the other hybrids' 5 to 16% too wide. Oxides' gaps may be further off.", "relaxation_energies": "Missed. 20 were too large by 0.17 eV on average (53% of the measured mean), as an offset and not a factor, and the other hybrids' were larger still. In GaN about 0.07 eV of that comes from how the measured ones are defined. Changes within a host were good to 28%, and those over 0.1 eV had the right sign in 96% of pairs. Ten phonon energies were 37% too low, largely as they leave out the ions beyond the cell.", "light": "Missed. All 16 energies were too low, by 0.45 eV on average (17%; DD-r²SCAN's missed by 12% and HISS's by 11%) and by up to 1.3 in ZnO, though changes over 0.2 eV within a host all had the right sign. Ten widths in GaN were within 11% on average, but their order was unreliable.", "cross_sections": "Missed badly. 30 of 44 got a value. The 16 that release under three times their relaxation energy were off by a median factor of 10, and by up to 10⁵. The other 14 were off by a median factor of about 6,000, and by up to 10¹⁰ or more, nearly all too low, as were all 7 at attractive centres.", "barriers": "Missed. The cross-sections' own had a value for only 11, which missed by 0.02 eV on average, or as much as their size. Of the 16 classical barriers on the curves, 8 were under 0.1 eV, and the rest were 0.12 to 2.3 eV. So a high barrier or a small cross-section here doesn't show that the real capture is slow."}, "known_error": "A random sample, of 69 levels of 25 defects, was repeated in HSE06 in a cell about twice as large, at one k-point. In gaps over 2 eV the levels moved by 0.3% of the gap on average, the relaxation energies by 1.5% of their mean and the barriers by 5% of theirs. In narrower gaps those were 1.3%, 7% and 27%, the last mostly in a few cases. Cross-sections typically moved under twofold, but at worst by over 10⁵ (in Ge). By the later, fuller set of those repeats, about one in nine distances between the minima, and one in seven Huang–Rhys factors, moved by 10% or more. Searching 26 crossings in all coordinates changed their barriers by about 20% of their mean, and lowered 5 by over 0.1 eV. In a small cell, VASP's HSE06 repeated 172 sums of the two relaxation energies to 0.3% of their mean in the wider gaps, and to 0.5% in the narrower. In one more it ended in another electronic state, and was 55% higher. A barrier that rests on an extended curve is rough. Searching 61 defects again, with three times the random moves, found a lower state at 7 of their 183 stable charges (4%).", "definitions": "Q is the mass-weighted distance along the straight line from the higher charge's minimum (x = 0) to the lower's (x = 1). A charge's relaxation energy is its energy at the other's structure above its own minimum. Its phonon energy is from the cell's curvature along Q about that minimum, and its Huang–Rhys factor counts the phonons in its relaxation. A barrier on the curves is the least classical energy at which the two states meet, with the carrier at its band's edge. Tunnelling or a crossing off the line can make a real activation energy far lower, and a repulsive centre's field adds to it. Marcus's is (released − λ)²/4λ, for the mean relaxation energy λ, where the two are within twofold. A capture is inverted if it releases more than the final charge's relaxation energy. Light's energies are vertical ones, between the level and that band's edge. They're given where they lie in the gap and both charges keep the carrier on the defect, and don't show that it glows. A width is at half height, for a Gaussian. It takes one vibration along the line for all those in the cell, and so is narrower than they would give wherever soft and stiff ones both take part. A cross-section is for direct capture by many phonons alone, into one final structure, and is the coefficient over √(3kT/m), with the density-of-states mass. It leaves out capture through excited or hydrogen-like states, other vibrations, Auger capture and light, so a real one can be far larger. The carrier is taken to be in its band, though many oxides trap holes by themselves. A host's atom between the sites, with an empty site beside it, has sometimes just swung aside by about 1 Å, with its bonds whole. A small v is a vacancy.", "notes_with_values_in_HSE06_unless_they_name_another_method": ["Some of these results are doubtful; see the notes after them."], "band_gap_eV": {"HSE06": 7.82, "DD-r²SCAN": 10.58, "HISS": 8.97, "r²SCAN": 6.61}, "level_above_valence_band_eV": {"HSE06": 5.39, "DD-r²SCAN": 7.25, "HISS": 6.14, "r²SCAN": 4.52}, "distance_between_the_minima_u½Å": {"HSE06": 8.07, "DD-r²SCAN": 8.56, "HISS": 8.43, "r²SCAN": 8.24}, "longest_move_of_an_atom_Å": {"HSE06": 0.96, "DD-r²SCAN": 1.04, "HISS": 1.01, "r²SCAN": 0.98}, "part_of_each_relaxation_energy_from_ions_beyond_the_cell_eV": 0.33, "states": [{"charge": 0, "net_spin_μB": 1, "structure_in_HSE06": "One Ge lies 0.35 Å from a 4-fold site of Si, with 4 O at 1.78 to 2.01 Å. One Li lies between the sites, with 4 O at 1.83 to 2.00 Å and 1 Si at 2.59 Å. Those two atoms are 2.75 Å apart.", "relaxation_energy_eV": {"HSE06": 2.17, "DD-r²SCAN": 2.39, "HISS": 2.34, "r²SCAN": 2.07}, "phonon_energy_meV": {"HSE06": 29, "DD-r²SCAN": 31, "HISS": 30, "r²SCAN": 28}, "Huang_Rhys_factor": {"HSE06": 67.0, "DD-r²SCAN": 69.0, "HISS": 70.0, "r²SCAN": 64.0}}, {"charge": -1, "net_spin_μB": 0, "structure_in_HSE06": "One O lies between the sites, with 2 Si at 1.58 to 1.63 Å. One O lies between the sites, with 1 Si at 1.55 Å and 1 Li at 1.74 Å. One Ge lies 0.53 Å from a 4-fold site of Si, with 3 O at 1.84 to 2.02 Å. One Li lies between the sites, with 4 O at 1.74 to 2.05 Å and 1 Si at 2.60 Å. A 2-fold site of O is empty, 1.21 Å from the O, 1.50 Å from the O and 4.13 Å from the Ge. A 2-fold site of O is empty, 3.44 Å from the O, 1.35 Å from the O and 1.53 Å from the Ge. The two empty sites are 2.62 Å apart.", "relaxation_energy_eV": {"HSE06": 2.03, "DD-r²SCAN": 2.34, "HISS": 2.29, "r²SCAN": 1.9}, "phonon_energy_meV": {"HSE06": 23, "DD-r²SCAN": 24, "HISS": 24, "r²SCAN": 22}, "Huang_Rhys_factor": {"HSE06": 78.0, "DD-r²SCAN": 86.0, "HISS": 86.0, "r²SCAN": 74.0}}], "electron_capture": {"reaction": "Ge_Si–Li_i(0) + e⁻ → Ge_Si–Li_i(-1)", "centre": "neutral", "energy_released_eV": {"HSE06": 2.43, "DD-r²SCAN": 3.34, "HISS": 2.84, "r²SCAN": 2.09}, "barrier_on_the_curves_eV": {"HSE06": 0.05, "HISS": 0.08, "r²SCAN": 0.01}, "Marcus's_barrier_eV": {"HSE06": 0.01, "DD-r²SCAN": 0.1, "HISS": 0.03, "r²SCAN": 0.0}, "emitted_light_eV": {"HSE06": 0.4, "DD-r²SCAN": 1.0, "HISS": 0.55, "r²SCAN": 0.19}, "its_width_at_0_K_eV": {"DD-r²SCAN": 0.58}, "absorbed_light_that_frees_the_carrier_eV": {"HSE06": 4.6, "DD-r²SCAN": 5.72, "HISS": 5.18, "r²SCAN": 4.16}, "direct_multiphonon_cross_section_at_300_K_cm²": {"HSE06": 9.2e-15, "DD-r²SCAN": 1.4e-16, "HISS": 4.7e-15, "r²SCAN": 2.1e-14}, "its_range_among_the_hybrids_in_decades": 1.8, "in_HSE06": {"coupling_eV_per_u½Å": 0.017, "coupling_taken_at": "Ge_Si–Li_i(-1)", "Sommerfeld_factor_at_300_K": 1.0, "coefficient_at_300_K_cm³_per_s": 1.5e-07, "cross_section_cm²": {"150 K": 1.2e-14, "450 K": 8.2e-15}, "its_activation_energy_near_300_K_eV": -0.01}}, "hole_capture": {"reaction": "Ge_Si–Li_i(-1) + h⁺ → Ge_Si–Li_i(0)", "centre": "attractive", "energy_released_eV": {"HSE06": 5.39, "DD-r²SCAN": 7.25, "HISS": 6.14, "r²SCAN": 4.52}, "barrier_on_the_curves_eV": {"HSE06": "over 2.5", "DD-r²SCAN": "over 2.5", "HISS": "over 2.5", "r²SCAN": "over 2.5"}, "Marcus's_barrier_eV": {"HSE06": 1.29, "DD-r²SCAN": "over 2.5", "HISS": 1.58, "r²SCAN": 0.8}, "emitted_light_eV": {"HSE06": 3.22, "DD-r²SCAN": 4.86, "HISS": 3.79, "r²SCAN": 2.44}, "its_width_at_0_K_eV": {"HSE06": 0.53, "DD-r²SCAN": 0.53, "HISS": 0.53, "r²SCAN": 0.52}, "absorbed_light_that_frees_the_carrier_eV": {"HSE06": 7.43, "DD-r²SCAN": 9.58, "HISS": 8.43, "r²SCAN": 6.42}, "doubts_on_the_cross_section": "An attractive centre often captures much faster through its hydrogen-like states.", "direct_multiphonon_cross_section_at_300_K_cm²": {"HSE06": "under 1e-24", "DD-r²SCAN": "under 1e-24", "HISS": "under 1e-24", "r²SCAN": 3.4e-22}, "in_HSE06": {"coupling_eV_per_u½Å": 0.061, "coupling_taken_at": "Ge_Si–Li_i(0)", "Sommerfeld_factor_at_300_K": 63.0}}, "agreement_between_methods": {"the_level_lies": {"in the gap's upper half": "HSE06, DD-r²SCAN, HISS and r²SCAN"}, "the_lower_barrier_on_the_curves_is": {"the electron's": "HSE06, DD-r²SCAN, HISS and r²SCAN"}, "the_electron's_capture_is": {"inverted": "HSE06, DD-r²SCAN, HISS and r²SCAN"}, "the_hole's_capture_is": {"inverted": "HSE06, DD-r²SCAN, HISS and r²SCAN"}, "range_of_λ_among_the_hybrids_as_percent_of_its_mean": 12}, "atoms_in_HSE06": {"orbital_that_takes_the_carrier": "By Löwdin's projections at x = 0.44 and one k-point, which can make like atoms differ, it has 50% on Ge1 (mostly s), 19% on O3 (mostly p), 12% on O2 (mostly p) and 7% on O1 (mostly p), and 0% on the half of the atoms that is furthest from the defect.", "bonds_and_near_distances_that_change_most_Å_from_0_to_-1": ["O3–Ge1 2.007 → 2.868", "O4–Ge1 1.882 → 2.021", "O3–Li1 1.833 → 1.742", "O5–Li1 1.973 → 2.052", "O1–Ge1 1.779 → 1.856", "Si1–O3 1.604 → 1.551"], "columns": "atom | place at x = 0, in Å from the defect's middle | move to x = 1, in Å | moments at x = 0 and 1, in μB | Bader charges likewise", "nearest_atoms": ["Ge1 | 0.78 1.13 -0.04 | 0.10 -0.01 -0.19 | 0.45 0.00 | 1.98 1.42", "Li1 | -0.78 -1.13 0.04 | 0.07 -0.01 -0.14 | 0.01 0.00 | 0.89 0.89", "O1 | -0.12 2.60 -0.50 | 0.06 0.11 0.06 | 0.07 0.00 | -1.51 -1.54", "O2 | 1.89 1.71 1.28 | 0.07 -0.01 -0.13 | 0.16 0.00 | -1.49 -1.54", "O3 | 0.28 -0.39 -1.25 | -0.32 -0.78 -0.45 | 0.18 0.00 | -1.54 -1.65", "O4 | -0.53 0.40 1.09 | -0.01 -0.05 -0.11 | 0.01 0.00 | -1.57 -1.60", "O5 | -2.45 -1.95 -0.61 | -0.09 -0.01 0.08 | 0.00 0.00 | -1.69 -1.69", "O6 | -0.60 -3.01 0.70 | -0.01 0.00 0.04 | 0.00 0.00 | -1.69 -1.69", "Si1 | 1.46 -1.33 -1.81 | 0.00 -0.21 -0.13 | 0.03 0.00 | 3.33 3.32", "O7 | 0.70 -2.63 -2.39 | 0.83 -0.31 -0.37 | 0.01 0.00 | -1.68 -1.69", "O8 | 2.01 -3.93 -4.25 | -0.22 -0.39 -0.58 | 0.00 0.00 | -1.68 -1.67"]}, "curves_in_HSE06": {"columns": "x | Q in u½Å | the cell's energy in eV above its own minimum, of Ge_Si–Li_i(0) | of Ge_Si–Li_i(-1). Brackets mark a point that the curve leaves out, as one charge's electrons are changing their state there or before it, and a dash one that wasn't obtained.", "points": ["-0.50 | -4.01 | 2.647 | (5.450)", "-0.39 | -3.13 | 1.440 | 4.181", "-0.27 | -2.21 | 0.638 | 3.198", "-0.16 | -1.33 | 0.206 | 2.484", "0.00 | 0.00 | 0.000 | 1.700", "0.11 | 0.90 | 0.068 | 1.323", "0.22 | 1.79 | 0.237 | 1.035", "0.33 | 2.69 | 0.460 | 0.810", "0.44 | 3.58 | 0.701 | 0.620", "0.56 | 4.48 | 0.936 | 0.449", "0.67 | 5.38 | 1.156 | 0.289", "0.78 | 6.27 | 1.366 | 0.148", "0.89 | 7.17 | 1.585 | 0.042", "1.00 | 8.07 | 1.840 | 0.000", "1.21 | 9.75 | 2.540 | 0.210", "1.34 | 10.83 | 3.233 | 0.633", "1.49 | 12.01 | 4.280 | 1.424", "1.64 | 13.19 | 5.691 | 2.620"]}, "host_crystal": {"primitive_cell_Å": ["4.9192 0.0000 0.0000", "-2.4596 4.2602 0.0000", "0.0000 0.0000 5.4160"], "supercell_matrix": [[-2, 1, 0], [-2, -3, 0], [2, 1, 2]], "nearest_image_Å": 13, "means_over_directions_in_r²SCAN": {"optical_permittivity": 2.4, "static_permittivity": 4.5, "mean_longitudinal_optical_phonon_meV": 124}, "masses_of_one_band_and_valley_in_HSE06": {"electron": {"density_of_states": 0.49, "harmonic_mean": 0.49}, "hole": {"density_of_states": 4.2, "harmonic_mean": 3.0}}}, "notes_on_the_results": {"notes_with_values_in_HSE06_unless_they_name_another_method": ["Ge_Si–Li_i(0) is never the lowest charge (a negative U), by at least 0.45 eV: +1 and -1 are equal at 5.35 eV from the valence band's edge.", "This Ge_Si–Li_i(-1) lies 0.49 eV above the lowest that was found at that charge, and so is metastable. The level between the two charges' lowest states is at 4.91 eV from the valence band's edge.", "In HSE06, DD-r²SCAN, HISS and r²SCAN an atom moves by over 0.6 Å, so one straight vibration describes the change only roughly.", "In r²SCAN the bound on the hole's barrier holds only on this straight line. Two parabolas with the mean relaxation energy would cross at under half that height, so a bent path may be far lower.", "A level that involves a strongly relaxed state can depend on the cell. "]}, "run_times": ["HSE06 relaxation and search for lower electronic states in our DFT code, 4 runs (145 atoms): 19 to 27 s each on one H100.", "HSE06 in our DFT code: both charges' relaxations, the points of both curves, and the searches for lower electronic states (145 atoms): 172 s on one H100.", "HSE06 relaxation of the perfect supercell, and band edges in the primitive cell, in our DFT code (144 atoms): 15 s on one H200.", "HSE06 electron–phonon couplings with the band edges in our DFT code (145 atoms): 102 s on one H100.", "DD-r²SCAN in our DFT code: both charges' relaxations, the points of both curves, and the searches for lower electronic states (145 atoms): 250 s on one H100.", "DD-r²SCAN relaxation of the perfect supercell, and band edges in the primitive cell, in our DFT code (144 atoms): 14 s on one H200.", "HISS in our DFT code: both charges' relaxations, the points of both curves, and the searches for lower electronic states (145 atoms): 221 s on one H100.", "HISS relaxation of the perfect supercell, and band edges in the primitive cell, in our DFT code (144 atoms): 24 s on one H200.", "r²SCAN in our DFT code: both charges' relaxations, the points of both curves, and the searches for lower electronic states (145 atoms): 644 s on 32 vCPUs (AMD EPYC 9755).", "r²SCAN relaxation of the perfect supercell, and band edges in the primitive cell, in our DFT code (144 atoms): 10 s on 32 vCPUs (AMD EPYC)."]}